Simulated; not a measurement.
{"formula": "ScPd2In4", "space_group": "P4/mmm", "property": "core-level binding energy in X-ray photoemission", "of": {"line": "Sc 2p3/2"}, "method": {"name": "HSE06 without the valence electrons' spin–orbit coupling, with a core electron lifted to the Fermi level on one atom in a supercell of 28 atoms, and the valence electrons relaxed (ΔSCF)", "program": "dft", "known_error": "In our tests without moments, this calculation in HSE06 missed 25 measured lines of B to Ti by 0.45 eV on average, mostly on the low side."}, "notes": ["The energies are the calculation's own, with no measured line to set their scale. In the supercell, the DFT code's search for a lower state of the electrons was off. Satellites, vibrations and surfaces are left out."], "structure": {"cell": {"a": 4.548, "c": 6.911}, "sites": [["Sc", "1a", 0, 0, 0], ["Pd", "1b", 0, 0, 0.5], ["Pd", "1c", 0.5, 0.5, 0], ["In", "4i", 0, 0.5, 0.2746]], "relaxed_in": "r²SCAN", "starting_structure": "a calculated one from the Alexandria database"}, "values": {"binding_energy_from_the_fermi_level_eV": 397.91, "counted_from": "the Fermi level"}, "ground_state": {"method": "r²SCAN", "program": "dft", "energy_above_hull_meV_per_atom": 19, "magnetic_order": "none"}, "notes_on_the_results": {"notes": ["The same calculation in plain r²SCAN gives 400.55 eV. Part of that difference is the core's own, and alike in all of the element's crystals."]}, "run_times": {"this_property": ["HSE06 single point (7 atoms, 300 k-points): 98 s on 16 vCPUs (Intel Xeon).", "HSE06 ΔSCF core-level binding energy from a ground state and a spin-polarised core-hole run (28 atoms, 75 k-points): 26 min on 32 vCPUs (Intel Xeon).", "r²SCAN single point (7 atoms, 300 k-points): 8 s on 4 vCPUs (AMD EPYC).", "r²SCAN ΔSCF core-level binding energy from a ground state and a spin-polarised core-hole run (28 atoms, 75 k-points): 64 s on 16 vCPUs (AMD EPYC).", "Together these used 15 vCPU-hours."]}}